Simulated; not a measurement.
{"formula": "ZnVTeO6", "space_group": "C2/c", "property": "electric field gradients and quadrupole couplings", "method": {"name": "r²SCAN", "program": "dft", "known_error": "In our tests on 74 crystals, none a known magnet or with a U, 83 quadrupole couplings lay typically 10% from the measured ones, but small ones can be far off, and in four salts with nearly degenerate d orbitals Fe's Mössbauer splittings were mostly 1.6 to 3 times too large."}, "notes": ["The gradients are for atoms at rest. Vzz is the tensor's principal value of largest size. A coupling is the size of eQVzz/h, for the isotope's tabulated quadrupole moment Q (Stone, IAEA, INDC(NDS)-0833, 2021). A site's number counts its element's sites in the structure's order.", "Spin–orbit coupling is left out, which can move the gradients at and beside Te. In our tests it moved some heavy elements' by next to nothing, and Bi's in Bi₂Se₃ by over half.", "The gradients are those of the magnetic state, whose order, uneven filling of the orbitals or slight distortion can give a site a gradient or an asymmetry that the structure's symmetry forbids. Where it makes a site's atoms differ, the largest is given. An NQR line leaves out the hyperfine field of that order, which would split it.", "The remaining notes are on the crystal's structure and ground state.", "r²SCAN can choose the wrong magnetic order, or give one to a crystal that really has none."], "caution": "Some of these results are doubtful; see the notes after them.", "structure": {"cell": {"a": 4.942, "b": 8.933, "c": 8.965, "beta": 90.82}, "sites": [["Zn", "4a", 0, 0, 0], ["V", "4e", 0, 0.3339, 0.25], ["Te", "4e", 0, 0.6566, 0.25], ["O", "8f", 0.145, 0.492, 0.1342], ["O", "8f", 0.1772, 0.1669, 0.1314], ["O", "8f", 0.1828, 0.1892, 0.6363]], "relaxed_in": "r²SCAN", "starting_structure": "a calculated one from the Alexandria database"}, "values": {"sites": {"Zn": {"Vzz_1e21_V_per_m2": 4.63, "asymmetry": 0.68, "isotope": "67Zn", "quadrupole_coupling_size_MHz": 13.7, "highest_NQR_line_MHz": 3.81}, "V": {"Vzz_1e21_V_per_m2": 4.77, "asymmetry": 0.27, "Vzz_axis": "at 17° to its shortest bond (to O)", "isotope": "51V", "quadrupole_coupling_size_MHz": 6.0, "highest_NQR_line_MHz": 1.28}, "Te": {"Vzz_1e21_V_per_m2": -8.9, "asymmetry": 0.43}, "O1": {"Vzz_1e21_V_per_m2": 8.25, "asymmetry": 0.8, "isotope": "17O", "quadrupole_coupling_size_MHz": 5.11, "highest_NQR_line_MHz": 1.4}, "O2": {"Vzz_1e21_V_per_m2": 10.6, "asymmetry": 0.99, "isotope": "17O", "quadrupole_coupling_size_MHz": 6.59, "highest_NQR_line_MHz": 1.75}, "O3": {"Vzz_1e21_V_per_m2": 8.49, "asymmetry": 0.7, "isotope": "17O", "quadrupole_coupling_size_MHz": 5.26, "highest_NQR_line_MHz": 1.46}}}, "ground_state": {"method": "r²SCAN", "program": "dft", "energy_above_hull_meV_per_atom": 87, "magnetic_order": "ferromagnetic", "kind_of_order_is_decided_in_this_method": false}, "notes_on_the_results": {"notes": ["By Löwdin's projections, V's d orbitals hold 3.17 electrons, and dxy + dx²−y² − (dxz + dyz)/2 − dz² is +0.52, with z along the axis of Vzz. These counts move charge from anions to cations, so they compare only between sites with like neighbours, and to about 0.03 electron. A positive imbalance makes Vzz more positive, but uneven p orbitals, which aren't counted, often outweigh it.", "Where the asymmetry is near 1, Vzz's sign and axis say little.", "The remaining notes are on the crystal's structure and ground state.", "The crystal's relaxation began in space group P-31c with 18 atoms in the primitive cell, and didn't keep that symmetry.", "The magnetic order is undecided, since the lowest states are too close to rank with confidence.", "The gap depends on the order: in r²SCAN and on the same k-points, another state, with opposed spins and no net moment, has a gap that is 0.06 eV wider.", "Without a U, the gap in r²SCAN of a compound with moments on an open d shell can be several times too narrow."]}, "run_times": {"this_property": ["r²SCAN single point with electric field gradients (18 atoms, 180 k-points, spin-polarised): 24 s on 16 vCPUs (AMD EPYC).", "r²SCAN single point (18 atoms, 180 k-points, spin-polarised): 29 s on 16 vCPUs (AMD EPYC).", "Together these used 14 vCPU-minutes."]}}